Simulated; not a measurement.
{"formula": "Sr2Pd5Pt5", "space_group": "Pmmm", "property": "plasma frequency and Fermi velocity", "method": {"name": "r²SCAN", "program": "The DFT code and BoltzTraP2 26.3.1", "known_error": "In our tests on 28 metals, its plasma frequencies missed the measured ones by 13% in the median and were mostly too high, most of all in the magnets Fe and FeSn, at 1.7 and 2.6 times the measured."}, "notes": ["BoltzTraP2 interpolated the bands from 2796 irreducible k-points. The sums over the Fermi surface are at 300 K, without spin–orbit coupling. The plasma frequency is Drude's, unscreened. All electrons are taken to have one mean free path λ, which isn't calculated. Correlations that make electrons heavier are left out."], "values": {"plasma_frequency_eV": 4.39, "rms_fermi_velocity_1e5_m_per_s": 4.59, "resistivity_times_mean_free_path_1e-16_ohm_m2": 12.5, "lowest_plasma_frequency_eV": 3.75, "highest_plasma_frequency_eV": 4.85, "resistivity_times_mean_free_path_along_best_axis_1e-16_ohm_m2": 9.15, "resistivity_times_mean_free_path_along_worst_axis_1e-16_ohm_m2": 18.1}, "structure": {"cell": {"a": 4.402, "b": 5.392, "c": 9.364}, "sites": [["Sr", "1a", 0, 0, 0], ["Sr", "1g", 0, 0.5, 0.5], ["Pd", "1d", 0.5, 0, 0.5], ["Pd", "2q", 0, 0, 0.3316], ["Pd", "2r", 0, 0.5, 0.167], ["Pt", "1f", 0.5, 0.5, 0], ["Pt", "4v", 0.5, 0.2487, 0.248]], "relaxed_in": "r²SCAN", "starting_structure": "a calculated one from the Alexandria database"}, "ground_state": {"method": "r²SCAN", "program": "dft", "energy_above_hull_meV_per_atom": 0, "magnetic_order": "none"}, "notes_on_the_results": {"notes": ["The plasma frequency is 4.85 eV along a, 4.50 along b and 3.75 along c, with a root mean square of 4.39. On their own k-mesh, these sums have 0.65 states per eV and atom at the Fermi level.", "The resistivity times λ is 9.15 × 10⁻¹⁶ Ω m² along a, 13.3 along b and 18.1 along c, with a harmonic mean of 12.5."]}, "run_times": {"this_property": ["r²SCAN single point with band energies, 13 runs (12 atoms, 210 k-points): from 13 s (bands at 72 k-points) to 31 s (bands at 320 k-points) on 16 vCPUs (AMD EPYC), summing to 5.3 min.", "BoltzTraP2, band interpolation and Boltzmann transport, 5 runs (12 atoms, 8 bands): from 4 s (72 irreducible k-points) to 59 s (2,796 irreducible k-points) on 4 vCPUs, summing to 87 s.", "Together these used 91 vCPU-minutes."]}}